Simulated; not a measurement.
{"formula": "MgPd5Au2", "space_group": "I4/mmm", "property": "optical response and colour of a metal", "method": {"name": "r²SCAN", "program": "dft", "known_error": "In our tests on 21 metals, its reflectance near 633 nm missed the measured one by 4 percentage points in the median, but by 19 to 28 in copper, TiN and AuAl₂, and in an earlier test by 38 in VN."}, "notes": ["The spectrum is that of independent particles, without local fields or spin–orbit coupling. The free electrons' damping isn't calculated, but taken as 0.1 eV. The transitions between bands are smeared by 0.1 eV, and their lifetimes, which would smooth peaks and dips, are left out.", "A reflectance is a flat surface's at normal incidence, and the colour is that of its mirror reflection in daylight. They and ε are means over polarisations. The film is free-standing and has that mean ε, and the sunlight is AM1.5G. The sphere is far smaller than the wavelength, and a value for a range is a mean over photon energy.", "r²SCAN puts the filled d bands of Au too high, so any transitions from them begin too low, in a true metal by some tenths of an eV.", "The lowest plasmon is taken as the first energy at which ε₁ rises through zero with an ε₂ under 2, or under 5 if that zero is sharp."], "values": {"unscreened_plasma_energy_of_free_electrons_eV": 5.78, "least_unscreened_plasma_energy_over_polarisations_eV": 5.26, "polarisation_of_plasmon_and_onset": "across c", "lowest_plasmon_eV": null, "interband_onset_eV": null, "reflectance_percent": {"450 nm": 52, "550 nm": 59, "633 nm": 65, "650 nm": 66}, "permittivity_at_633_nm": {"ε1": -9.9, "ε2": 15}, "interband_ε2": {"0.5 eV": 47, "0.75 eV": 38, "1 eV": 32, "1.25 eV": 28, "1.5 eV": 23, "2 eV": 14, "3 eV": 11, "5 eV": 5.0}, "plasmonic_quality_−ε1/ε2_at_633_nm": 0.67, "colour_CIELAB": {"L*": 81, "a*": 2, "b*": 7, "C*": 7}, "sunlight_absorbed_by_an_opaque_piece_percent": 33, "daylight_through_a_10_nm_film_percent": 31, "width_of_hyperbolic_range_eV": 0.0, "absorption_of_a_small_sphere_in_water_um2_per_um3": {"400 to 700 nm": 21, "700 to 1350 nm": 4.4}, "mean_interband_ε2_from_800_to_2500_nm": 32}, "structure": {"cell": {"a": 5.623, "c": 7.91}, "sites": [["Mg", "2a", 0, 0, 0], ["Pd", "2b", 0, 0, 0.5], ["Pd", "8f", 0.25, 0.25, 0.25], ["Au", "4c", 0, 0.5, 0]], "relaxed_in": "r²SCAN", "starting_structure": "a calculated one from the Alexandria database"}, "ground_state": {"method": "r²SCAN", "program": "dft", "energy_above_hull_meV_per_atom": 0, "magnetic_order": "none"}, "notes_on_the_results": {"notes": ["The free electrons' plasma energy is 5.78 eV (6.0 across c and 5.3 along c). The plasmon is given for light polarised across c, where the crystal conducts best. That polarisation's ε₁ first rises through zero at 6.89 eV, but with an ε₂ of 3.1 that is too damped to count as a plasmon. With such a loss a zero counts only if its width is under a fifth of its energy, and this one's width is 6.26 eV. That polarisation has no plasmon up to 24 eV.", "For light polarised across c, the ε₂ of the transitions between bands is already over 1 at 0.3 eV, the lowest energy that is looked at, so no onset is given.", "The absorption of a small sphere of it in water has no strong, clear peak between 0.5 and 5 eV, but rises to 92 μm² per μm³ by 5 eV. The sphere's plasmon needs ε₁ near −3.5 and a small ε₂.", "From 6.90 eV to 7.40 eV, ε₁ is negative for one polarisation and positive for another. But to count as hyperbolic it has to be larger in size than ε₂ in both, and no such range is 0.05 eV wide. Within that stretch it comes nearest at 7.25 eV, where ε is 0.21 + 3.0i across c and −0.19 + 2.6i along c."]}, "run_times": {"this_property": ["r²SCAN single point with independent-particle optics (8 atoms, 8×8×8 k-mesh, 135 bands, k·p interpolation between the k-points): 2.4 min on 4 vCPUs (AMD EPYC)."]}}